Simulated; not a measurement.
{"formula": "NaCu2NbS4", "space_group": "Ama2", "property": "infrared spectrum", "method": {"name": "r²SCAN, from the harmonic vibrations at Γ and the Born charges", "program": "dft", "known_error": "In our tests of r²SCAN on 200 measured infrared and Raman lines of 41 crystals, half of the frequencies were within 1.6% and nine in ten within 7%, soft ones worst, but no intensity was compared with a measurement."}, "notes": ["By symmetry, the optical modes are 9A2, seen in Raman spectra alone; and 13A1 + 9B1 + 14B2, seen in both Raman and infrared spectra.", "Only a few kinds of bond are examined in naming a mode's motion, so it may also stretch others.", "The lines are at their harmonic, transverse frequencies. Stability away from Γ wasn't calculated. Intensities are areas, averaged over directions and for a mole of the formula as it's written. A relative one has the largest as 100, and is null where symmetry forbids the line. Brackets give the direction of the field that is absorbed. Only the main shares of the kinetic energy are given.", "The remaining notes are on the crystal's structure and ground state.", "r²SCAN puts Cu's and Ag's filled d levels too high, so such a compound's gap is typically 0.6 to 1.1 eV too narrow, and can close."], "caution": "Some of these results are doubtful; see the notes after them.", "structure": {"cell": {"a": 7.526, "b": 18.361, "c": 5.542}, "sites": [["Na", "4b", 0.25, 0.171, 0], ["Cu", "4a", 0, 0, 0.0813], ["Cu", "4b", 0.25, 0.3971, 0.0673], ["Nb", "4b", 0.25, 0.3896, 0.5653], ["S", "4b", 0.25, 0.2936, 0.3066], ["S", "4b", 0.25, 0.4958, 0.3324], ["S", "8c", 0.0045, 0.3962, 0.8142]], "relaxed_in": "r²SCAN", "starting_structure": "a calculated one from the Materials Project"}, "values": {"infrared_active_lines": 36, "strongest_line_cm-1": 457, "its_intensity_km_per_mol": 209, "total_intensity_km_per_mol": 1102, "highest_polar_longitudinal_frequency_cm-1": 471, "lines": [{"frequency_cm-1": 7, "symmetry": "B1 (∥ a)", "relative_intensity": 12, "raman_active": true, "kinetic_energy": "S 59%, Na 20%, Cu 19%"}, {"frequency_cm-1": 46, "symmetry": "A2", "relative_intensity": null, "raman_active": true, "kinetic_energy": "S 70%, Na 23%"}, {"frequency_cm-1": 51, "symmetry": "B2 (∥ b)", "relative_intensity": 6, "raman_active": true, "kinetic_energy": "S 36%, Nb 28%, Cu 24%"}, {"frequency_cm-1": 66, "symmetry": "A2", "relative_intensity": null, "raman_active": true, "kinetic_energy": "Cu 40%, Na 29%, S 21%"}, {"frequency_cm-1": 77, "symmetry": "B1 (∥ a)", "relative_intensity": 14, "raman_active": true, "kinetic_energy": "Cu 52%, Na 31%, S 16%"}, {"frequency_cm-1": 77, "symmetry": "A1 (∥ c)", "relative_intensity": 3, "raman_active": true, "kinetic_energy": "Cu 55%, S 23%"}, {"frequency_cm-1": 88, "symmetry": "B2 (∥ b)", "relative_intensity": 0, "raman_active": true, "kinetic_energy": "Cu 55%, Na 29%"}, {"frequency_cm-1": 91, "symmetry": "A2", "relative_intensity": null, "raman_active": true, "kinetic_energy": "Cu 74%, S 19%"}, {"frequency_cm-1": 91, "symmetry": "A1 (∥ c)", "relative_intensity": 6, "raman_active": true, "kinetic_energy": "Na 43%, Cu 41%"}, {"frequency_cm-1": 101, "symmetry": "B2 (∥ b)", "relative_intensity": 0, "raman_active": true, "kinetic_energy": "Na 65%, Cu 27%"}, {"frequency_cm-1": 104, "symmetry": "A1 (∥ c)", "relative_intensity": 0, "raman_active": true, "kinetic_energy": "Na 90%"}, {"frequency_cm-1": 111, "symmetry": "B1 (∥ a)", "relative_intensity": 10, "raman_active": true, "kinetic_energy": "Cu 56%, Na 23%"}, {"frequency_cm-1": 116, "symmetry": "A2", "relative_intensity": null, "raman_active": true, "kinetic_energy": "Cu 43%, Na 40%"}, {"frequency_cm-1": 117, "symmetry": "B2 (∥ b)", "relative_intensity": 51, "raman_active": true, "kinetic_energy": "Na 80%"}, {"frequency_cm-1": 122, "symmetry": "A1 (∥ c)", "relative_intensity": 6, "raman_active": true, "kinetic_energy": "Cu 42%, Na 37%"}, {"frequency_cm-1": 124, "symmetry": "B1 (∥ a)", "relative_intensity": 7, "raman_active": true, "kinetic_energy": "S 60%, Cu 18%, Na 15%"}, {"frequency_cm-1": 132, "symmetry": "B2 (∥ b)", "relative_intensity": 0, "raman_active": true, "kinetic_energy": "Cu 72%, Nb 20%"}, {"frequency_cm-1": 148, "symmetry": "A2", "relative_intensity": null, "raman_active": true, "kinetic_energy": "S 45%, Nb 42%"}, {"frequency_cm-1": 149, "symmetry": "A1 (∥ c)", "relative_intensity": 1, "raman_active": true, "kinetic_energy": "Nb 53%, Cu 23%, S 19%"}, {"frequency_cm-1": 176, "symmetry": "B1 (∥ a)", "relative_intensity": 4, "raman_active": true, "kinetic_energy": "Cu 52%, S 24%, Nb 23%"}, {"frequency_cm-1": 187, "symmetry": "B2 (∥ b)", "relative_intensity": 2, "raman_active": true, "kinetic_energy": "Cu 57%, S 22%, Nb 20%"}, {"frequency_cm-1": 193, "symmetry": "B2 (∥ b)", "relative_intensity": 1, "raman_active": true, "kinetic_energy": "Cu 68%, S 21%"}, {"frequency_cm-1": 194, "symmetry": "A1 (∥ c)", "relative_intensity": 1, "raman_active": true, "kinetic_energy": "Cu 65%, S 20%"}, {"frequency_cm-1": 206, "symmetry": "B1 (∥ a)", "relative_intensity": 5, "raman_active": true, "kinetic_energy": "S 67%, Cu 31%", "motion": "stretches Cu–S"}, {"frequency_cm-1": 210, "symmetry": "A2", "relative_intensity": null, "raman_active": true, "kinetic_energy": "S 84%", "motion": "stretches Cu–S"}, {"frequency_cm-1": 222, "symmetry": "B2 (∥ b)", "relative_intensity": 1, "raman_active": true, "kinetic_energy": "S 79%, Cu 19%", "motion": "stretches Cu–S"}, {"frequency_cm-1": 222, "symmetry": "A1 (∥ c)", "relative_intensity": 1, "raman_active": true, "kinetic_energy": "S 76%, Cu 16%", "motion": "stretches Cu–S"}, {"frequency_cm-1": 229, "symmetry": "B2 (∥ b)", "relative_intensity": 0, "raman_active": true, "kinetic_energy": "S 69%, Cu 16%", "motion": "stretches Cu–S"}, {"frequency_cm-1": 230, "symmetry": "A1 (∥ c)", "relative_intensity": 2, "raman_active": true, "kinetic_energy": "S 87%"}, {"frequency_cm-1": 242, "symmetry": "B1 (∥ a)", "relative_intensity": 0, "raman_active": true, "kinetic_energy": "S 83%, Cu 16%", "motion": "stretches Cu–S"}, {"frequency_cm-1": 253, "symmetry": "A2", "relative_intensity": null, "raman_active": true, "kinetic_energy": "S 83%, Cu 16%", "motion": "stretches Cu–S"}, {"frequency_cm-1": 261, "symmetry": "B1 (∥ a)", "relative_intensity": 5, "raman_active": true, "kinetic_energy": "S 79%, Cu 19%", "motion": "stretches Cu–S"}, {"frequency_cm-1": 262, "symmetry": "A1 (∥ c)", "relative_intensity": 3, "raman_active": true, "kinetic_energy": "S 82%", "motion": "stretches Cu–S"}, {"frequency_cm-1": 266, "symmetry": "B2 (∥ b)", "relative_intensity": 0, "raman_active": true, "kinetic_energy": "S 89%", "motion": "stretches Cu–S"}, {"frequency_cm-1": 280, "symmetry": "B2 (∥ b)", "relative_intensity": 0, "raman_active": true, "kinetic_energy": "S 89%", "motion": "stretches Cu–S"}, {"frequency_cm-1": 282, "symmetry": "A2", "relative_intensity": null, "raman_active": true, "kinetic_energy": "S 97%", "motion": "stretches Cu–S"}, {"frequency_cm-1": 289, "symmetry": "A1 (∥ c)", "relative_intensity": 0, "raman_active": true, "kinetic_energy": "S 98%", "motion": "stretches Cu–S"}, {"frequency_cm-1": 401, "symmetry": "A1 (∥ c)", "relative_intensity": 17, "raman_active": true, "kinetic_energy": "S 82%, Nb 17%", "motion": "stretches Nb–S"}, {"frequency_cm-1": 403, "symmetry": "B2 (∥ b)", "relative_intensity": 8, "raman_active": true, "kinetic_energy": "S 82%, Nb 15%", "motion": "stretches Nb–S"}, {"frequency_cm-1": 419, "symmetry": "A1 (∥ c)", "relative_intensity": 69, "raman_active": true, "kinetic_energy": "S 80%, Nb 19%", "motion": "stretches Nb–S"}, {"frequency_cm-1": 421, "symmetry": "B2 (∥ b)", "relative_intensity": 14, "raman_active": true, "kinetic_energy": "S 81%, Nb 17%", "motion": "stretches Nb–S"}, {"frequency_cm-1": 424, "symmetry": "B1 (∥ a)", "relative_intensity": 86, "raman_active": true, "kinetic_energy": "S 67%, Nb 31%", "motion": "stretches Nb–S"}, {"frequency_cm-1": 425, "symmetry": "A2", "relative_intensity": null, "raman_active": true, "kinetic_energy": "S 67%, Nb 32%", "motion": "stretches Nb–S"}, {"frequency_cm-1": 455, "symmetry": "B2 (∥ b)", "relative_intensity": 83, "raman_active": true, "kinetic_energy": "S 67%, Nb 32%", "motion": "stretches Nb–S"}, {"frequency_cm-1": 457, "symmetry": "A1 (∥ c)", "relative_intensity": 100, "raman_active": true, "kinetic_energy": "S 69%, Nb 30%", "motion": "stretches Nb–S"}]}, "ground_state": {"method": "r²SCAN", "program": "dft", "energy_above_hull_meV_per_atom": 24, "magnetic_order": "none"}, "notes_on_the_results": {"notes": ["The second strongest line, at 424 cm⁻¹, is 86% as strong as the strongest, so a small error could make them change places.", "The Born charges, as means over directions and each element's atoms, are 1.38 for Na, 0.19 for Cu, 2.20 for Nb and −0.99 for S. A line's dipole needn't follow from the mean Born charges, since their principal values run from 0.97 to 1.70 for Na, from −0.21 to 0.46 for Cu, from 1.33 to 3.46 for Nb and from −3.06 to −0.26 for S.", "The polar mode at 7 cm⁻¹ is so soft that a small error in the forces would move it far.", "The lowest vibration at Γ, at 7 cm⁻¹, is too near zero to tell whether the crystal would distort.", "In this method a strain lowers the structure's energy, so it is mechanically unstable, and these values are for it undistorted."]}, "run_times": {"this_property": ["r²SCAN DFPT Γ-point phonons, permittivity and Born charges with their ground state (16 atoms, 48 k-points, further k-points of its own for the field's response): 2.0 min on 16 vCPUs (Intel Xeon).", "r²SCAN DFPT Γ-point phonons with their ground state (16 atoms, 162 k-points): 4.1 min on 16 vCPUs (Intel Xeon).", "Together these used 99 vCPU-minutes."]}}